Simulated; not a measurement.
{"material": "IrSn₂ on ZnO(000-1)", "family": "contacts to zinc oxide and gallium oxide", "design": {"semiconductor": "ZnO", "face": "(000-1)", "contact": "IrSn2"}, "name": "IrSn₂ on ZnO(000-1)", "semiconductor": "ZnO", "semiconductor_face": "(000-1)", "contact": "IrSn2", "contact_structure": "relaxed from COD 9009019", "contact_space_group": "Fm-3m", "spin": "none, so any magnetic order is left out", "terminating_element": null, "segregated_element": null, "method": "Periodic cells of alternating semiconductor and contact, each with two interfaces and its own orientation of the contact, which takes the strain. The learned potential PET-MAD chose each cell's endings and arrangement. Our DFT code then relaxed all but the semiconductor's middle in r²SCAN (PAW, 480 eV). A barrier joins r²SCAN's Fermi level to the bulk's HSE06 band edges through the electrostatic potential in that middle, with spin–orbit coupling in the valence edge. It is the named face's, and the interface energy is the mean of that face's and the opposite one's. The interface energy is against the bulk semiconductor and the strained contact, whose strain energy is the learned potential's, at the chemical potentials given, which are in the middle of any range that is left free, and against the pure element for any added atoms. That with no reservoir has each cell at the potentials that favour it least, of those that the two crystals allow. A relaxation has settled once its forces are under 0.12 eV/Å and the next step promises under 0.03 eV, or once they are under 0.35 eV/Å and two steps have gained under 0.03 eV.", "check_against_measurements": {"summary": "This method failed its comparison with measurements on such contacts. Against published electron barriers of 28 contacts on ZnO and β-Ga₂O₃, it was 0.57 eV off (root mean square), and 0.28 eV too low on average. The difference between two contacts was 0.75 eV off, which is worse than the 0.25 eV of predicting none, as it makes barriers vary with the metal far more than measured ones do. Compounds and interface energies are unchecked. That comparison came before the search was made to favour stoichiometric faces, and a rerun of most of its cases was still worse than predicting none. The calculated gaps of ZnO and β-Ga₂O₃ are only 2.50 and 4.19 eV, against a measured 3.35 (as quoted in Allen's thesis, University of Canterbury, 2008) and 4.88 (as quoted by Mock et al., Physical Review B 96, 245205, 2017), so hole barriers are probably too low. So these values are this method's, and aren't known to be a real contact's.", "properties": {}}, "notes": ["with one cell, the barrier is that of the arrangement found, and another search could give a different one", "on this polar face the barrier is rough, as the potential's slope in the semiconductor's middle is followed in a straight line to the face", "every interface is clean and at 0 K; the search lets the outer 3 to 4 Å of each crystal mix, which for a reactive metal can take up most or all of the contact, as that may be only 11 Å thick", "the search is short and can miss the lowest arrangement, and the barriers have no image lowering or band bending", "the k-mesh is shifted to leave out the zone's centre, so states at a band's very edge aren't sampled; a negative barrier means that the Fermi level lies in the band, and its size is rough", "VASP supplied the band edges' small steps from the k-mesh to the true extrema, and the spin–orbit shift", "in choosing the cells, any more or less O than a stoichiometric face has was priced at whichever end of the semiconductor's range of chemical potentials favours it least", "the search could add or remove outer atoms, so the element that meets the contact needn't be the one that usually ends this face"], "electron_barrier_eV": 0.82, "hole_barrier_eV": 1.68, "hse06_band_gap_eV": 2.5, "interface_energy_J_per_m2": 1.26, "interface_energy_with_no_reservoir_J_per_m2": 1.26, "values_are": "means over the cells", "cells_without_a_result": 0, "barrier_standard_error_eV": 0.27, "barrier_standard_error_is": "from the 0.27 eV by which such a contact's cells usually scatter", "chemical_potentials_against_the_elements_eV": {"Zn": -1.64, "O": -1.64, "Ir": -0.57, "Sn": -0.29}, "cells": [{"contact_face": "(111)", "contact_strains_percent": [-4.8, -4.8], "area_angstrom2": 63.6, "formula": "Ir16O63Sn32Zn63", "electron_barrier_eV": 0.82, "hole_barrier_eV": 1.68, "interface_energy_J_per_m2": 1.26, "rough_electron_barrier_at_the_opposite_face_eV": -0.59, "k_mesh": [4, 4, 1], "largest_force_eV_per_angstrom": 0.054, "relaxation_settled": true, "thickest_mixed_layer_angstrom": 0.0, "contact_atoms": 48, "contact_atoms_over_3.6_angstrom_from_the_semiconductors": 35, "structure_from_the_learned_potential": {"lattice_angstrom": [[6.478, 5.61, 0.0], [-8.097, 2.805, 0.0], [-0.393, 3.061, 39.655]], "species": ["Sn", "Sn", "Sn", "Sn", "Ir", "Ir", "Ir", "Ir", "Sn", "Sn", "Sn", "Sn", "Zn", "Zn", "Zn", "O", "O", "O", "O", "Zn", "Zn", "Zn", "Zn", "O", "O", "O", "Zn", "O", "O", "O", "Zn", "Zn", "Zn", "O", "O", "O", "O", "Zn", "Zn", "Zn", "Zn", "Zn", "Zn", "Zn", "Zn", "Zn", "Zn", "O", "O", "O", "O", "O", "O", "O", "Zn", "Zn", "Zn", "Zn", "Zn", "Zn", "Zn", "O", "O", "O", "O", "O", "O", "O", "Zn", "Zn", "Zn", "Zn", "Zn", "Zn", "Zn", "O", "O", "O", "O", "O", "O", "O", "Zn", "Zn", "Zn", "Zn", "Zn", "Zn", "Zn", "O", "O", "O", "O", "O", "O", "O", "Zn", "Zn", "Zn", "Zn", "Zn", "Zn", "Zn", "O", "O", "O", "O", "O", "O", "O", "Zn", "Zn", "Zn", "Zn", "Zn", "Zn", "Zn", "O", "O", "O", "O", "O", "O", "O", "Zn", "Zn", "Zn", "Zn", "Zn", "Zn", "Zn", "O", "O", "O", "O", "O", "O", "O", "Sn", "Sn", "Sn", "Sn", "Ir", "Ir", "Ir", "Ir", "Sn", "Sn", "Sn", "Sn", "Sn", "Sn", "Sn", "Sn", "Ir", "Ir", "Ir", "Ir", "Sn", "Sn", "Sn", "Sn", "Sn", "Sn", "Sn", "Sn", "Ir", "Ir", "Ir", "Ir", "Sn", "Sn", "Sn", "Sn"], "cartesian_positions_angstrom": [[0.863, 5.185, -15.045], [-3.286, 6.582, -15.046], [-2.421, 2.292, -15.045], [-6.472, 3.752, -14.989], [-1.613, 4.687, -14.133], [2.378, 3.284, -13.863], [-4.825, 1.933, -13.862], [-0.774, 0.431, -13.864], [3.243, 5.623, -12.992], [-3.969, 4.29, -13.028], [-0.093, 2.848, -13.031], [-0.783, 6.925, -13.029], [-0.078, 0.149, -11.026], [-4.937, 2.677, -11.026], [1.781, 2.815, -11.024], [-3.285, 3.688, -10.131], [0.081, 3.742, -10.133], [-1.65, 6.634, -10.127], [-6.476, 3.751, -10.29], [-3.225, 5.602, -10.552], [-0.023, 5.624, -10.562], [-1.607, 2.836, -10.561], [3.242, 5.62, -10.36], [3.245, 3.709, -10.032], [1.583, 6.573, -10.033], [-1.583, 0.972, -10.032], [-6.476, 3.746, -8.292], [-3.22, 5.608, -7.527], [-0.015, 5.608, -7.527], [-1.618, 2.832, -7.528], [3.215, 3.709, -8.028], [1.599, 6.592, -8.029], [-1.571, 0.941, -8.028], [3.241, 5.618, -7.53], [1.606, 2.761, -7.511], [-4.893, 2.85, -7.511], [-8.043, 2.826, -7.51], [-1.621, 6.588, -8.104], [-3.266, 3.726, -8.107], [0.034, 3.732, -8.109], [-4.87, 2.822, -5.518], [-3.232, 5.61, -5.519], [-1.619, 2.815, -5.52], [-0.005, 5.609, -5.519], [0.018, 0.007, -5.517], [1.613, 2.791, -5.519], [3.239, 5.613, -5.509], [-6.476, 3.744, -4.899], [3.237, 3.739, -4.928], [-3.239, 3.743, -4.92], [-1.619, 6.55, -4.92], [-1.614, 0.941, -4.928], [0.002, 3.744, -4.92], [1.617, 6.553, -4.928], [-6.478, 3.74, -2.929], [3.239, 3.74, -2.929], [-3.239, 3.74, -2.929], [-1.619, 6.545, -2.929], [-1.619, 0.935, -2.929], [0.0, 3.74, -2.929], [1.619, 6.545, -2.929], [-4.858, 2.805, -2.296], [-3.239, 5.61, -2.296], [-1.619, 2.805, -2.296], [0.0, 5.61, -2.296], [0.0, 0.0, -2.296], [1.619, 2.805, -2.296], [3.239, 5.61, -2.296], [-4.858, 2.805, -0.316], [-3.239, 5.61, -0.316], [-1.619, 2.805, -0.316], [0.0, 5.61, -0.316], [0.0, 0.0, -0.316], [1.619, 2.805, -0.316], [3.239, 5.61, -0.316], [-6.478, 3.74, 0.316], [3.239, 3.74, 0.316], [-3.239, 3.74, 0.316], [-1.619, 6.545, 0.316], [-1.619, 0.935, 0.316], [0.0, 3.74, 0.316], [1.619, 6.545, 0.316], [-6.478, 3.74, 2.296], [3.239, 3.74, 2.296], [-3.239, 3.74, 2.296], [-1.619, 6.545, 2.296], [-1.619, 0.935, 2.296], [0.0, 3.74, 2.296], [1.619, 6.545, 2.296], [-4.858, 2.805, 2.929], [-3.239, 5.61, 2.929], [-1.619, 2.805, 2.929], [0.0, 5.61, 2.929], [0.0, 0.0, 2.929], [1.619, 2.805, 2.929], [3.239, 5.61, 2.929], [-4.87, 2.792, 4.904], [-3.244, 5.604, 4.908], [-1.607, 2.788, 4.9], [0.01, 5.597, 4.902], [-0.012, 0.002, 4.898], [1.607, 2.785, 4.904], [3.24, 5.622, 4.91], [-6.488, 3.722, 5.554], [3.222, 3.742, 5.498], [-3.233, 3.72, 5.502], [-1.612, 6.545, 5.509], [-1.615, 0.933, 5.582], [-0.002, 3.733, 5.557], [1.615, 6.54, 5.557], [-3.2, 3.694, 7.458], [-6.499, 3.682, 7.526], [3.176, 3.754, 7.462], [-1.613, 0.928, 7.568], [0.003, 3.734, 7.531], [-1.593, 6.556, 7.467], [1.611, 6.539, 7.541], [-3.25, 5.604, 7.946], [3.236, 5.601, 8.141], [-0.021, 5.604, 8.168], [-4.828, 2.822, 8.136], [-0.017, -0.038, 8.248], [1.605, 2.749, 8.132], [-1.603, 2.806, 8.225], [-3.362, 5.687, 9.843], [3.122, 5.584, 10.142], [-0.017, 5.66, 10.16], [-4.698, 2.817, 10.101], [6.383, 5.468, 10.239], [1.699, 2.63, 10.096], [-1.522, 2.905, 10.205], [1.578, 6.609, 10.675], [-1.761, 6.354, 10.834], [3.204, 3.722, 10.627], [-1.677, 0.981, 10.773], [0.197, 3.754, 10.797], [-6.48, 3.544, 10.778], [-3.158, 3.895, 10.766], [-6.132, 2.749, 12.78], [-2.768, 5.167, 12.564], [-1.969, 1.175, 12.891], [1.158, 3.989, 12.768], [2.013, 6.346, 13.925], [-1.978, 7.756, 14.036], [-5.196, 4.996, 13.95], [-1.223, 3.519, 14.032], [3.664, 4.506, 14.962], [-0.392, 5.86, 14.986], [0.468, 1.688, 14.996], [-3.678, 3.063, 14.985], [-2.005, 7.733, 16.794], [2.024, 6.341, 16.764], [-5.226, 4.967, 16.783], [-1.21, 3.538, 16.798], [3.656, 4.495, 17.839], [-0.387, 5.87, 17.866], [0.431, 1.663, 17.814], [-3.64, 3.067, 17.834], [-6.061, 2.605, 18.924], [-2.003, 1.21, 18.916], [-2.826, 5.412, 18.921], [1.232, 3.999, 18.924], [3.657, 4.478, 20.712], [-0.385, 5.874, 20.714], [0.421, 1.674, 20.71], [-3.629, 3.073, 20.696], [1.231, 4.007, 21.822], [-2.818, 5.398, 21.798], [-2.019, 1.212, 21.797], [-6.048, 2.613, 21.8], [-2.01, 7.748, 22.8], [2.027, 6.34, 22.842], [-5.247, 4.956, 22.844], [-1.188, 3.534, 22.845]]}, "structure_relaxed_in_r2scan": {"lattice_angstrom": [[6.478, 5.61, 0.0], [-8.097, 2.805, 0.0], [-0.462, 3.081, 39.766]], "species": ["Sn", "Sn", "Sn", "Sn", "Ir", "Ir", "Ir", "Ir", "Sn", "Sn", "Sn", "Sn", "Zn", "Zn", "Zn", "O", "O", "O", "O", "Zn", "Zn", "Zn", "Zn", "O", "O", "O", "Zn", "O", "O", "O", "Zn", "Zn", "Zn", "O", "O", "O", "O", "Zn", "Zn", "Zn", "Zn", "Zn", "Zn", "Zn", "Zn", "Zn", "Zn", "O", "O", "O", "O", "O", "O", "O", "Zn", "Zn", "Zn", "Zn", "Zn", "Zn", "Zn", "O", "O", "O", "O", "O", "O", "O", "Zn", "Zn", "Zn", "Zn", "Zn", "Zn", "Zn", "O", "O", "O", "O", "O", "O", "O", "Zn", "Zn", "Zn", "Zn", "Zn", "Zn", "Zn", "O", "O", "O", "O", "O", "O", "O", "Zn", "Zn", "Zn", "Zn", "Zn", "Zn", "Zn", "O", "O", "O", "O", "O", "O", "O", "Zn", "Zn", "Zn", "Zn", "Zn", "Zn", "Zn", "O", "O", "O", "O", "O", "O", "O", "Zn", "Zn", "Zn", "Zn", "Zn", "Zn", "Zn", "O", "O", "O", "O", "O", "O", "O", "Sn", "Sn", "Sn", "Sn", "Ir", "Ir", "Ir", "Ir", "Sn", "Sn", "Sn", "Sn", "Sn", "Sn", "Sn", "Sn", "Ir", "Ir", "Ir", "Ir", "Sn", "Sn", "Sn", "Sn", "Sn", "Sn", "Sn", "Sn", "Ir", "Ir", "Ir", "Ir", "Sn", "Sn", "Sn", "Sn"], "cartesian_positions_angstrom": [[0.896, 5.177, -15.043], [-3.282, 6.57, -15.061], [-2.418, 2.262, -15.057], [-6.438, 3.737, -14.994], [-1.612, 4.663, -14.137], [2.384, 3.279, -13.794], [-4.795, 1.926, -13.793], [-0.759, 0.394, -13.842], [3.269, 5.61, -12.989], [-3.955, 4.296, -13.051], [-0.09, 2.812, -13.088], [-0.751, 6.894, -13.059], [-0.107, 0.139, -11.068], [-4.939, 2.65, -11.065], [1.792, 2.834, -11.071], [-3.282, 3.662, -10.128], [0.085, 3.767, -10.146], [-1.689, 6.629, -10.127], [-6.487, 3.749, -10.326], [-3.25, 5.574, -10.558], [-0.05, 5.65, -10.596], [-1.584, 2.843, -10.537], [3.229, 5.622, -10.348], [3.232, 3.706, -10.018], [1.569, 6.57, -10.018], [-1.585, 0.971, -10.031], [-6.481, 3.746, -8.34], [-3.227, 5.602, -7.518], [-0.024, 5.608, -7.517], [-1.615, 2.832, -7.527], [3.207, 3.703, -8.033], [1.588, 6.598, -8.035], [-1.567, 0.938, -8.039], [3.237, 5.619, -7.525], [1.596, 2.752, -7.509], [-4.906, 2.857, -7.506], [-8.038, 2.825, -7.508], [-1.631, 6.587, -8.124], [-3.272, 3.72, -8.119], [0.038, 3.74, -8.133], [-4.874, 2.826, -5.525], [-3.234, 5.608, -5.523], [-1.619, 2.816, -5.528], [-0.009, 5.609, -5.523], [0.021, 0.007, -5.527], [1.609, 2.787, -5.528], [3.238, 5.614, -5.514], [-6.479, 3.744, -4.89], [3.233, 3.738, -4.926], [-3.24, 3.74, -4.916], [-1.622, 6.551, -4.914], [-1.614, 0.939, -4.926], [0.001, 3.742, -4.914], [1.615, 6.553, -4.925], [-6.478, 3.74, -2.929], [3.239, 3.74, -2.929], [-3.239, 3.74, -2.929], [-1.619, 6.545, -2.929], [-1.619, 0.935, -2.929], [0.0, 3.74, -2.929], [1.619, 6.545, -2.929], [-4.858, 2.805, -2.296], [-3.239, 5.61, -2.296], [-1.619, 2.805, -2.296], [0.0, 5.61, -2.296], [0.0, 0.0, -2.296], [1.619, 2.805, -2.296], [3.239, 5.61, -2.296], [-4.858, 2.805, -0.316], [-3.239, 5.61, -0.316], [-1.619, 2.805, -0.316], [0.0, 5.61, -0.316], [0.0, 0.0, -0.316], [1.619, 2.805, -0.316], [3.239, 5.61, -0.316], [-6.478, 3.74, 0.316], [3.239, 3.74, 0.316], [-3.239, 3.74, 0.316], [-1.619, 6.545, 0.316], [-1.619, 0.935, 0.316], [0.0, 3.74, 0.316], [1.619, 6.545, 0.316], [-6.478, 3.74, 2.296], [3.239, 3.74, 2.296], [-3.239, 3.74, 2.296], [-1.619, 6.545, 2.296], [-1.619, 0.935, 2.296], [0.0, 3.74, 2.296], [1.619, 6.545, 2.296], [-4.858, 2.805, 2.929], [-3.239, 5.61, 2.929], [-1.619, 2.805, 2.929], [0.0, 5.61, 2.929], [0.0, 0.0, 2.929], [1.619, 2.805, 2.929], [3.239, 5.61, 2.929], [-4.871, 2.784, 4.915], [-3.244, 5.601, 4.917], [-1.603, 2.782, 4.903], [0.015, 5.594, 4.908], [-0.012, -0.0, 4.898], [1.608, 2.78, 4.91], [3.238, 5.621, 4.922], [-6.491, 3.718, 5.54], [3.22, 3.737, 5.482], [-3.231, 3.712, 5.476], [-1.608, 6.544, 5.485], [-1.612, 0.928, 5.566], [-0.001, 3.728, 5.54], [1.614, 6.534, 5.554], [-3.194, 3.676, 7.443], [-6.513, 3.671, 7.523], [3.171, 3.742, 7.458], [-1.605, 0.913, 7.563], [0.008, 3.725, 7.524], [-1.585, 6.558, 7.448], [1.606, 6.525, 7.562], [-3.241, 5.592, 7.879], [3.244, 5.59, 8.099], [-0.036, 5.586, 8.143], [-4.834, 2.821, 8.083], [-0.019, -0.056, 8.253], [1.603, 2.736, 8.11], [-1.596, 2.791, 8.193], [-3.326, 5.686, 9.772], [3.138, 5.564, 10.122], [-0.031, 5.636, 10.152], [-4.728, 2.798, 10.054], [6.38, 5.447, 10.267], [1.714, 2.619, 10.089], [-1.496, 2.876, 10.174], [1.579, 6.582, 10.538], [-1.776, 6.321, 10.856], [3.239, 3.7, 10.543], [-1.672, 0.974, 10.774], [0.208, 3.73, 10.776], [-6.482, 3.531, 10.765], [-3.164, 3.86, 10.663], [-6.124, 2.813, 12.796], [-2.836, 5.015, 12.46], [-1.988, 1.216, 12.877], [1.118, 4.014, 12.769], [1.994, 6.35, 13.992], [-1.955, 7.9, 14.128], [-5.185, 5.033, 13.97], [-1.251, 3.564, 14.059], [3.696, 4.532, 14.984], [-0.431, 5.906, 15.005], [0.488, 1.783, 15.051], [-3.686, 3.068, 15.044], [-1.984, 7.765, 16.858], [2.019, 6.336, 16.796], [-5.192, 4.999, 16.815], [-1.215, 3.579, 16.822], [3.688, 4.507, 17.934], [-0.372, 5.891, 17.979], [0.469, 1.702, 17.882], [-3.626, 3.08, 17.944], [-6.053, 2.628, 18.98], [-1.974, 1.227, 18.958], [-2.812, 5.428, 18.989], [1.253, 4.024, 18.989], [3.645, 4.488, 20.78], [-0.404, 5.884, 20.786], [0.4, 1.694, 20.773], [-3.648, 3.078, 20.761], [1.218, 4.019, 21.951], [-2.821, 5.405, 21.898], [-2.023, 1.216, 21.888], [-6.073, 2.628, 21.905], [-2.021, 7.751, 22.906], [2.021, 6.358, 22.909], [-5.248, 4.969, 22.906], [-1.197, 3.539, 22.923]]}}], "run_times": ["structure search with the learned potential PET-MAD (174 atoms): 600 s on 16 vCPUs (Intel Xeon).", "r²SCAN relaxation in our DFT code (174 atoms): 199 s on 16 vCPUs (AMD EPYC).", "r²SCAN single point in our DFT code (174 atoms): 1,078 s on 16 vCPUs (AMD EPYC)."]}